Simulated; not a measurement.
{"material": "amorphous B₀.₈Al₀.₂O₁.₅ on monolayer WS₂", "family": "amorphous insulators on monolayer channels", "design": {"channel": "WS2", "host": "B", "guest": "Al", "share": 0.2, "nitrogen": 0}, "what": "one periodic stack of amorphous B₀.₈Al₀.₂O₁.₅ and monolayer WS₂, with two interfaces", "formula": "Al11W12B45H8O88S24", "method": "A stack is periodic, with one perfect trigonal prismatic sheet of 12 formula units between the two faces of a film of the insulator. The film was melted and quenched alone by the learned potential PET-MAD, with every mass set to 25 u, and four hydrogens on each face, which extra anions balance (two H₂O in an oxide). Restraints kept it within 21 Å, the anions apart, and each hydrogen on an anion near its face. That potential, with D3's dispersion, laid the sheet on the film and set the stack's height. Then r²SCAN+rVV10 relaxed its atoms for up to about eight steps at Γ, and r²SCAN at one other k-point lined up the sheet and the film's middle by the potentials at their atoms. The insulator's edges are medians over 6 cells of the glass alone, which PET-MAD quenched and r²SCAN relaxed. They are from PBE0 with 1/ε∞ of exact exchange, in one snapshot of PET-MAD's zero-point and 300 K vibrations. The sheet is cut from the 2H crystal, as r²SCAN+rVV10 relaxes that. Its edges are the free sheet's in HSE06, each moved as spin–orbit coupling moves r²SCAN's. The code is our DFT code, but for the crystal, the spin–orbit shifts and the glass's ε∞, which are VASP's.", "check_against_measurements": {"summary": "This method failed its check, against 20 barriers for holes by photoemission on MoS₂ and WS₂ of one or more layers. A change of insulator was 1.31 eV off (root mean square), where 0.5 was allowed and predicting no change gives 1.28. The values were 1.0 eV off, and the worst, one each of TiO₂ and ZnO, 2.5 eV. Three changes of channel on silica were 0.95 eV off, against 0.57. Six conduction edges by internal photoemission were from 0.4 eV too low to 1.4 eV too high. These figures are from before hydrogen was tethered to the anions in the melt. The channel's gap, which the barrier for electrons subtracts, is unchecked, as are the density, the permittivity and the bonds.", "properties": {}}, "caveats": ["The barriers rest on the dipoles of the film's faces, which the potential and the assumed amount of hydrogen set, and the standard errors leave that out. The potential feels no long-range field, and nothing keeps a film unpolarised. So a stack's barriers are for the film's middle, between faces whose own can differ by 2 eV. An insulator that is grown on a sheet may meet it quite differently, and its screening of the sheet's gap isn't included.", "A stack has a gap if r²SCAN gives it over 0.3 eV at its one k-point. The others are averaged in, and the mean is unsound if they are the majority.", "By our own rule, a cell is partly crystallised if its cations' strongest Bragg peak is over half a perfect crystal's. Glassy ones have 0.15 to 0.4 of it, and some lie between.", "The hybrid's gaps of these glasses can miss those of real films by about 2 eV either way. Silica's is 9.9 eV against a measured 8.9 (Afanas'ev and Stesmans, 2000).", "The quick quench leaves defects in some films, such as molecules of water, or silicon with under four anions."], "this_stack": {"electron_barrier_ev": 0.778, "hole_barrier_ev": 6.448, "r2scan_gap_at_one_k_point_ev": 2.31}, "mean_of_all_stacks": {"electron_barrier_ev": 3.099, "hole_barrier_ev": 4.127, "percent_with_a_gap": 100.0}, "partly_crystallised": false, "strongest_bragg_peak_of_the_cations": 0.145, "closest_pair_across_without_hydrogen": {"atoms": "S–O", "angstrom": 3.21}, "hydrogens_on_no_anion": 0, "quench_ps": 14.7, "structure_from_learned_potential": {"lattice_angstrom": [[10.97, 0.0, 0.0], [-5.485, 9.5, 0.0], [0.0, 0.0, 27.882]], "sites_fractional": [["W", 0.1613, 0.6596, 0.0478], ["S", 0.8275, 0.3259, 0.9919], ["S", 0.827, 0.3265, 0.1036], ["W", 0.3278, 0.9928, 0.0475], ["S", 0.9947, 0.6598, 0.9917], ["S", 0.9943, 0.6596, 0.1038], ["W", 0.1605, 0.1599, 0.0479], ["S", 0.8279, 0.8267, 0.9916], ["S", 0.8278, 0.8265, 0.1038], ["W", 0.3273, 0.4929, 0.0478], ["S", 0.9938, 0.1599, 0.9919], ["S", 0.994, 0.1604, 0.104], ["W", 0.4942, 0.8256, 0.0481], ["S", 0.1607, 0.4931, 0.9914], ["S", 0.1608, 0.493, 0.1039], ["W", 0.494, 0.3256, 0.0477], ["S", 0.1612, 0.9936, 0.9918], ["S", 0.1617, 0.9936, 0.1037], ["W", 0.6613, 0.6602, 0.0475], ["S", 0.3276, 0.3261, 0.9918], ["S", 0.3282, 0.3263, 0.1038], ["W", 0.8274, 0.9929, 0.0478], ["S", 0.4942, 0.6596, 0.9917], ["S", 0.4944, 0.659, 0.1039], ["W", 0.6601, 0.1587, 0.0477], ["S", 0.3283, 0.8264, 0.9918], ["S", 0.3277, 0.827, 0.104], ["W", 0.8282, 0.4935, 0.0476], ["S", 0.4947, 0.1598, 0.9915], ["S", 0.4937, 0.1586, 0.1032], ["W", 0.9943, 0.8264, 0.0477], ["S", 0.661, 0.4924, 0.9916], ["S", 0.6615, 0.4936, 0.1029], ["W", 0.9947, 0.3266, 0.0479], ["S", 0.6602, 0.9918, 0.992], ["S", 0.6609, 0.9935, 0.104], ["B", 0.3552, 0.2454, 0.3908], ["O", 0.6039, 0.9378, 0.461], ["O", 0.8239, 0.4889, 0.4404], ["O", 0.966, 0.7275, 0.4522], ["B", 0.622, 0.1143, 0.5889], ["O", 0.4628, 0.2653, 0.4239], ["B", 0.2665, 0.7396, 0.3043], ["B", 0.0289, 0.4343, 0.8076], ["B", 0.3295, 0.9369, 0.3588], ["O", 0.5622, 0.9583, 0.8319], ["B", 0.6024, 0.061, 0.8653], ["Al", 0.5965, 0.2035, 0.516], ["B", 0.616, 0.8769, 0.8159], ["B", 0.8736, 0.6995, 0.825], ["B", 0.0686, 0.8537, 0.775], ["O", 0.6051, 0.5832, 0.5237], ["O", 0.8262, 0.0558, 0.496], ["O", 0.7963, 0.5897, 0.6656], ["O", 0.2934, 0.0099, 0.3301], ["Al", 0.5507, 0.2786, 0.7529], ["O", 0.5602, 0.3525, 0.5049], ["B", 0.6945, 0.9415, 0.4978], ["O", 0.1629, 0.572, 0.5321], ["O", 0.1071, 0.3878, 0.3726], ["O", 0.8045, 0.3644, 0.6708], ["B", 0.4259, 0.2509, 0.4774], ["O", 0.7325, 0.8951, 0.4016], ["B", 0.2388, 0.1239, 0.6204], ["Al", 0.3085, 0.9454, 0.4649], ["O", 0.2967, 0.0981, 0.8161], ["O", 0.504, 0.6624, 0.5808], ["B", 0.4913, 0.2703, 0.6007], ["O", 0.0628, 0.333, 0.8177], ["O", 0.5125, 0.5851, 0.8132], ["O", 0.4011, 0.289, 0.3442], ["O", 0.3099, 0.2553, 0.4897], ["B", 0.5906, 0.6919, 0.5423], ["Al", 0.585, 0.3906, 0.3298], ["O", 0.6236, 0.6444, 0.7043], ["O", 0.7645, 0.9327, 0.6345], ["O", 0.9444, 0.9275, 0.5885], ["O", 0.1162, 0.5706, 0.821], ["O", 0.9324, 0.8066, 0.791], ["O", 0.0124, 0.3999, 0.2192], ["B", 0.998, 0.2914, 0.4685], ["O", 0.6287, 0.4145, 0.7024], ["Al", 0.0699, 0.4198, 0.5638], ["Al", 0.1026, 0.2635, 0.6569], ["B", 0.7562, 0.4513, 0.6768], ["O", 0.9359, 0.3583, 0.4497], ["O", 0.6647, 0.824, 0.5235], ["B", 0.6731, 0.0425, 0.3334], ["O", 0.0001, 0.0952, 0.8184], ["O", 0.5412, 0.3904, 0.7943], ["O", 0.5189, 0.4005, 0.5842], ["B", 0.9502, 0.6116, 0.4275], ["O", 0.7308, 0.1119, 0.888], ["B", 0.6371, 0.6801, 0.8344], ["B", 0.4737, 0.4613, 0.7892], ["O", 0.6975, 0.7419, 0.3047], ["O", 0.3748, 0.1927, 0.2484], ["O", 0.8822, 0.4039, 0.331], ["O", 0.6373, 0.0837, 0.5433], ["B", 0.8995, 0.3411, 0.6453], ["B", 0.8648, 0.9883, 0.6011], ["O", 0.3714, 0.7733, 0.5613], ["O", 0.388, 0.1386, 0.7372], ["B", 0.6776, 0.5684, 0.6921], ["B", 0.5072, 0.2935, 0.2371], ["O", 0.6312, 0.8598, 0.7693], ["B", 0.56, 0.4492, 0.5384], ["O", 0.2655, 0.7903, 0.4905], ["B", 0.2608, 0.4951, 0.6405], ["Al", 0.5519, 0.7552, 0.7211], ["O", 0.1426, 0.9774, 0.7514], ["O", 0.4277, 0.1116, 0.4901], ["O", 0.1478, 0.1384, 0.649], ["Al", 0.2835, 0.1454, 0.3012], ["O", 0.1634, 0.6053, 0.3061], ["O", 0.3248, 0.6321, 0.632], ["B", 0.0621, 0.0137, 0.5624], ["O", 0.1219, 0.1303, 0.2993], ["O", 0.9311, 0.3913, 0.5997], ["B", 0.966, 0.1944, 0.8067], ["O", 0.323, 0.8144, 0.3477], ["B", 0.6587, 0.9558, 0.4164], ["B", 0.4023, 0.6952, 0.591], ["O", 0.6533, 0.806, 0.8492], ["B", 0.2789, 0.0732, 0.7668], ["O", 0.2207, 0.1773, 0.4016], ["B", 0.7359, 0.688, 0.3421], ["O", 0.0536, 0.2312, 0.4393], ["B", 0.8429, 0.8713, 0.4028], ["O", 0.6873, 0.2425, 0.4572], ["O", 0.1796, 0.3924, 0.6065], ["B", 0.7609, 0.2886, 0.332], ["O", 0.848, 0.7811, 0.3716], ["O", 0.907, 0.402, 0.7833], ["O", 0.0466, 0.0805, 0.5216], ["O", 0.0115, 0.2819, 0.5179], ["O", 0.9529, 0.2687, 0.6687], ["O", 0.1931, 0.0475, 0.5778], ["O", 0.6067, 0.3751, 0.2703], ["O", 0.2471, 0.4254, 0.6842], ["Al", 0.0551, 0.5071, 0.3525], ["O", 0.3815, 0.1903, 0.6289], ["O", 0.1567, 0.9641, 0.4638], ["O", 0.3177, 0.8022, 0.2611], ["O", 0.7323, 0.1646, 0.3095], ["O", 0.6419, 0.0693, 0.6302], ["O", 0.8421, 0.1615, 0.784], ["O", 0.7427, 0.6499, 0.8423], ["O", 0.8782, 0.9799, 0.2944], ["O", 0.6736, 0.2283, 0.763], ["O", 0.3753, 0.631, 0.7304], ["O", 0.6712, 0.5532, 0.3538], ["Al", 0.5576, 0.1635, 0.4083], ["O", 0.5547, 0.8625, 0.6748], ["B", 0.9949, 0.0859, 0.317], ["O", 0.6439, 0.2781, 0.3584], ["O", 0.6398, 0.0442, 0.3838], ["B", 0.9358, 0.1223, 0.53], ["B", 0.6538, 0.9547, 0.647], ["B", 0.3329, 0.4969, 0.7283], ["B", 0.2625, 0.7104, 0.5275], ["B", 0.053, 0.2563, 0.3857], ["B", 0.8033, 0.262, 0.7757], ["O", 0.0428, 0.6156, 0.3965], ["O", 0.6418, 0.9193, 0.3134], ["Al", 0.1502, 0.1361, 0.4615], ["B", 0.8164, 0.3664, 0.4489], ["O", 0.9504, 0.9342, 0.4362], ["O", 0.3608, 0.4131, 0.7559], ["B", 0.0678, 0.6628, 0.8157], ["O", 0.389, 0.9956, 0.4059], ["O", 0.5451, 0.3166, 0.1894], ["O", 0.971, 0.1363, 0.3602], ["O", 0.8994, 0.1132, 0.5787], ["B", 0.0232, 0.8657, 0.4494], ["O", 0.9509, 0.6407, 0.8413], ["O", 0.5211, 0.1181, 0.8774], ["O", 0.5848, 0.2267, 0.5844], ["B", 0.7426, 0.8829, 0.3031], ["O", 0.131, 0.7738, 0.7848], ["H", 0.9403, 0.3352, 0.2406], ["H", 0.6411, 0.391, 0.1863], ["H", 0.3854, 0.9006, 0.2635], ["H", 0.0745, 0.4773, 0.2398], ["H", 0.211, 0.0831, 0.8312], ["H", 0.9314, 0.0016, 0.8081], ["H", 0.7478, 0.1855, 0.9104], ["H", 0.4417, 0.0956, 0.8564]]}, "structure_after_r2scan": {"lattice_angstrom": [[10.97, 0.0, 0.0], [-5.485, 9.5, 0.0], [0.0, 0.0, 27.882]], "sites_fractional": [["W", 0.1178, 0.6382, 0.0261], ["S", 0.7846, 0.3061, 0.9704], ["S", 0.7842, 0.3051, 0.0824], ["W", 0.2843, 0.9715, 0.026], ["S", 0.9511, 0.6385, 0.9698], ["S", 0.9515, 0.6389, 0.0824], ["W", 0.1177, 0.1385, 0.026], ["S", 0.7846, 0.8052, 0.9697], ["S", 0.7845, 0.8054, 0.0823], ["W", 0.2843, 0.4715, 0.0262], ["S", 0.9512, 0.1387, 0.9696], ["S", 0.9512, 0.1383, 0.0823], ["W", 0.4512, 0.8049, 0.026], ["S", 0.1179, 0.4717, 0.9697], ["S", 0.1179, 0.4718, 0.0825], ["W", 0.451, 0.3048, 0.0262], ["S", 0.1177, 0.9717, 0.9696], ["S", 0.1179, 0.9719, 0.0822], ["W", 0.6177, 0.6384, 0.0261], ["S", 0.2847, 0.3051, 0.9697], ["S", 0.2843, 0.3047, 0.0824], ["W", 0.7845, 0.972, 0.0259], ["S", 0.4506, 0.6377, 0.9699], ["S", 0.4511, 0.6384, 0.0823], ["W", 0.6171, 0.138, 0.0261], ["S", 0.2844, 0.8048, 0.9696], ["S", 0.2846, 0.805, 0.0823], ["W", 0.7845, 0.4725, 0.0263], ["S", 0.4507, 0.1383, 0.9699], ["S", 0.4504, 0.1375, 0.0823], ["W", 0.9512, 0.8052, 0.0261], ["S", 0.6177, 0.4716, 0.9698], ["S", 0.6176, 0.4718, 0.0825], ["W", 0.9516, 0.3052, 0.0262], ["S", 0.6174, 0.9716, 0.9697], ["S", 0.6177, 0.9716, 0.0823], ["B", 0.3779, 0.2521, 0.3965], ["O", 0.6267, 0.9478, 0.4669], ["O", 0.8483, 0.5018, 0.4454], ["O", 0.9991, 0.74, 0.4592], ["B", 0.6384, 0.1172, 0.5954], ["O", 0.486, 0.2745, 0.4299], ["B", 0.3001, 0.756, 0.309], ["B", 0.9993, 0.4202, 0.8058], ["B", 0.3435, 0.9394, 0.3666], ["O", 0.5439, 0.9507, 0.8408], ["B", 0.5965, 0.0863, 0.8544], ["Al", 0.6195, 0.2125, 0.5223], ["B", 0.598, 0.8646, 0.8317], ["B", 0.8512, 0.6957, 0.8295], ["B", 0.0483, 0.8487, 0.7795], ["O", 0.6302, 0.5943, 0.5297], ["O", 0.8484, 0.0669, 0.5022], ["O", 0.8224, 0.6007, 0.6897], ["O", 0.2708, 0.9897, 0.3447], ["Al", 0.5346, 0.2711, 0.757], ["O", 0.5877, 0.3644, 0.511], ["B", 0.7172, 0.9516, 0.5037], ["O", 0.1768, 0.5851, 0.5379], ["O", 0.1322, 0.3998, 0.3798], ["O", 0.8081, 0.3704, 0.6735], ["B", 0.4521, 0.2639, 0.4834], ["O", 0.75, 0.8984, 0.4075], ["B", 0.2601, 0.1419, 0.6267], ["Al", 0.3294, 0.9594, 0.4712], ["O", 0.2583, 0.1172, 0.818], ["O", 0.5296, 0.6741, 0.5873], ["B", 0.5146, 0.2811, 0.6075], ["O", 0.0333, 0.3188, 0.8159], ["O", 0.4865, 0.5641, 0.8279], ["O", 0.4192, 0.2771, 0.349], ["O", 0.3382, 0.2716, 0.497], ["B", 0.6154, 0.7029, 0.5484], ["Al", 0.5981, 0.3813, 0.3291], ["O", 0.6362, 0.649, 0.719], ["O", 0.784, 0.9405, 0.6407], ["O", 0.9644, 0.9376, 0.5939], ["O", 0.0859, 0.556, 0.8194], ["O", 0.9123, 0.8033, 0.7955], ["O", 0.0446, 0.3961, 0.24], ["B", 0.0196, 0.303, 0.4752], ["O", 0.6269, 0.4144, 0.7068], ["Al", 0.0843, 0.4335, 0.5697], ["Al", 0.117, 0.281, 0.6634], ["B", 0.7649, 0.4561, 0.6886], ["O", 0.9574, 0.369, 0.4565], ["O", 0.6877, 0.8342, 0.5292], ["B", 0.7026, 0.0535, 0.3393], ["O", 0.9721, 0.0813, 0.8151], ["O", 0.5412, 0.3937, 0.7974], ["O", 0.5476, 0.4126, 0.5904], ["B", 0.9773, 0.6235, 0.4332], ["O", 0.7374, 0.1648, 0.8663], ["B", 0.6081, 0.6678, 0.8484], ["B", 0.4639, 0.4555, 0.798], ["O", 0.7146, 0.7451, 0.312], ["O", 0.396, 0.1524, 0.2603], ["O", 0.9052, 0.4185, 0.3396], ["O", 0.6566, 0.0898, 0.5496], ["B", 0.908, 0.3521, 0.6495], ["B", 0.8842, 0.9973, 0.6073], ["O", 0.3948, 0.779, 0.5644], ["O", 0.366, 0.1397, 0.7425], ["B", 0.6906, 0.5727, 0.7077], ["B", 0.52, 0.255, 0.2412], ["O", 0.6411, 0.8509, 0.7875], ["B", 0.5869, 0.4607, 0.5446], ["O", 0.2843, 0.8041, 0.4965], ["B", 0.2768, 0.5139, 0.6474], ["Al", 0.5714, 0.7651, 0.7351], ["O", 0.1214, 0.9696, 0.754], ["O", 0.4504, 0.1236, 0.4967], ["O", 0.1694, 0.1619, 0.6534], ["Al", 0.2925, 0.1293, 0.3086], ["O", 0.1956, 0.6231, 0.3138], ["O", 0.3508, 0.6502, 0.6378], ["B", 0.0836, 0.0262, 0.569], ["O", 0.1462, 0.1449, 0.3059], ["O", 0.9401, 0.4012, 0.6034], ["B", 0.9418, 0.182, 0.8014], ["O", 0.3662, 0.8368, 0.3511], ["B", 0.6802, 0.9631, 0.4221], ["B", 0.4259, 0.7051, 0.5961], ["O", 0.604, 0.7812, 0.8677], ["B", 0.2517, 0.0773, 0.7705], ["O", 0.2452, 0.1969, 0.409], ["B", 0.7425, 0.6795, 0.3482], ["O", 0.0766, 0.243, 0.4466], ["B", 0.8527, 0.8637, 0.4099], ["O", 0.7098, 0.2535, 0.4626], ["O", 0.195, 0.412, 0.613], ["B", 0.7884, 0.2988, 0.3382], ["O", 0.8462, 0.7609, 0.3823], ["O", 0.8784, 0.388, 0.7807], ["O", 0.0694, 0.0943, 0.528], ["O", 0.032, 0.2938, 0.5247], ["O", 0.9643, 0.2825, 0.6727], ["O", 0.2144, 0.0617, 0.5847], ["O", 0.6203, 0.3586, 0.2704], ["O", 0.2559, 0.4439, 0.6912], ["Al", 0.0817, 0.5186, 0.3577], ["O", 0.4026, 0.2054, 0.6353], ["O", 0.178, 0.9807, 0.4698], ["O", 0.3436, 0.8118, 0.2647], ["O", 0.767, 0.1768, 0.3165], ["O", 0.6528, 0.0681, 0.6366], ["O", 0.8295, 0.152, 0.7721], ["O", 0.7272, 0.6581, 0.8501], ["O", 0.9054, 0.9778, 0.3057], ["O", 0.6512, 0.2099, 0.7568], ["O", 0.3915, 0.6447, 0.7387], ["O", 0.6745, 0.5418, 0.3544], ["Al", 0.5816, 0.1728, 0.4133], ["O", 0.5889, 0.8794, 0.6891], ["B", 0.0194, 0.0951, 0.3246], ["O", 0.6641, 0.2812, 0.3624], ["O", 0.6652, 0.0535, 0.3897], ["B", 0.9568, 0.1339, 0.5366], ["B", 0.6757, 0.9626, 0.6566], ["B", 0.3403, 0.5092, 0.7365], ["B", 0.2811, 0.7212, 0.5326], ["B", 0.0784, 0.268, 0.3923], ["B", 0.7824, 0.2475, 0.7694], ["O", 0.0702, 0.6266, 0.4026], ["O", 0.6702, 0.9308, 0.3187], ["Al", 0.1779, 0.1549, 0.4691], ["B", 0.8388, 0.3783, 0.4543], ["O", 0.9658, 0.9348, 0.4406], ["O", 0.3547, 0.4154, 0.7631], ["B", 0.0398, 0.6507, 0.8175], ["O", 0.4123, 0.0054, 0.4125], ["O", 0.5438, 0.2517, 0.1935], ["O", 0.9951, 0.1477, 0.3674], ["O", 0.9191, 0.123, 0.5851], ["B", 0.0457, 0.8767, 0.4552], ["O", 0.9205, 0.6249, 0.8419], ["O", 0.5184, 0.1514, 0.8563], ["O", 0.6028, 0.231, 0.5909], ["B", 0.7666, 0.8872, 0.3111], ["O", 0.1108, 0.7701, 0.7902], ["H", 0.957, 0.3945, 0.2354], ["H", 0.6319, 0.33, 0.1832], ["H", 0.4124, 0.9102, 0.263], ["H", 0.1078, 0.4896, 0.252], ["H", 0.1673, 0.0972, 0.8302], ["H", 0.9057, 0.9883, 0.8032], ["H", 0.7591, 0.2505, 0.8828], ["H", 0.4181, 0.0964, 0.8509]]}, "definitions": "The barrier for holes is the channel's valence edge less the insulator's, and that for electrons is the insulator's conduction edge less the channel's. By our own rule, the glass's valence edge passes over one filled level for every 20 anions, which in oxides usually puts it 0.2 to 0.7 eV under the highest, and with nitrogen can put it further. Its conduction edge passes over up to as many empty levels that are spread over fewer than ten atoms.", "run_times": ["r²SCAN and HSE06 on the channel in our DFT code, 2 runs (3 to 12 atoms): 22 to 28 s each on 16 vCPUs (AMD EPYC, Intel Xeon).", "melt, quench and vibrations of the glass with PET-MAD, 6 runs (125 atoms): 2,141 to 2,921 s each on 4 vCPUs (AMD EPYC).", "r²SCAN relaxation of the glass in our DFT code, 6 runs (125 atoms): 354 to 1,582 s each on 16 vCPUs (AMD EPYC, Intel Xeon).", "levels of the glass in our DFT code, once with HSE06 and twice with dielectric-dependent PBE0, 6 runs (125 atoms): 179 to 398 s each on 16 vCPUs (AMD EPYC, Intel Xeon).", "melt and quench of the film with PET-MAD, 16 runs (152 atoms): 2,791 to 3,656 s each on 4 vCPUs (AMD EPYC).", "relaxation of the sheet on the film with PET-MAD and D3, 16 runs (188 atoms): 478 to 703 s each on 4 vCPUs (AMD EPYC).", "r²SCAN+rVV10 relaxation of the stack in our DFT code, 16 runs (188 atoms): 52 to 246 s each on 16 vCPUs (AMD EPYC, Intel Xeon)."]}